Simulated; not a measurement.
{"formula": "Pa2CCl2", "space_group": "R-3m", "property": "relaxed structure and formation energy", "method": {"name": "r²SCAN+rVV10", "program": "dft", "known_error": "On compounds of Pa to Cm in our tests, with or without rVV10, it missed over 50 measured formation enthalpies by 0.07 to 0.08 eV per atom and 147 volumes by 2.2% on average. Its competing phases and elements may have used any of our builds. Put on one zero, their energies agreed within 0.13 meV per atom in nine of ten, but about one magnetic run in fifty ended in another state."}, "notes": ["The values with spin–orbit coupling rest on a further run, with no atom moved. All the others leave it out. With Pa to Cm we haven't tested the coupling's effect on the formation energy against measurement, and it can differ much between functionals and between programs.", "The hull is built from a list of measured and predicted phases of these elements, in the same method. Most of those were relaxed by a learned potential and then loosely by DFT, which in a few left the potential's cell as it was.", "In our tests the cohesive energies of Th to Cm missed by up to 1 eV per atom.", "The states at the Fermi level are averaged over about 0.1 eV.", "Our list of phases has no other structure of this formula, so none was compared.", "Few compounds of Pa have been made, so a missing competing phase is likelier than usual.", "Protactinium has no stable isotope, so this crystal is radioactive.", "DFT can miss strong correlation in the 5f bands of protactinium, so the real states at the Fermi level may be quite different."], "structure": {"cell": {"a": 3.61, "c": 28.467}, "sites": [["Pa", "6c", 0, 0, 0.381], ["C", "3a", 0, 0, 0], ["Cl", "6c", 0, 0, 0.2181]], "relaxed_in": "r²SCAN+rVV10", "before_relaxation": {"source": "a calculated one from the Alexandria database", "space_group": "R-3m", "cell": {"a": 3.622, "c": 31.236}, "sites": [["Pa", "6c", 0, 0, 0.377], ["C", "3a", 0, 0, 0], ["Cl", "6c", 0, 0, 0.228]]}}, "values": {"formation_energy_eV_per_atom": -1.463, "energy_above_hull_meV_per_atom": 0, "cohesive_energy_eV_per_atom": 6.27, "band_gap_eV": 0.0, "states_at_fermi_level_per_eV_per_atom": 0.4, "unenhanced_sommerfeld_coefficient_mJ_per_K2_per_mol_of_atoms": 0.93, "density_g_per_cm3": 8.45, "volume_Å3_per_atom": 21.41, "magnetic_order": "none", "formation_energy_with_spin_orbit_eV_per_atom": -1.479, "band_gap_with_spin_orbit_eV": 0.0, "states_at_fermi_level_with_spin_orbit_per_eV_per_atom": 0.42, "dimensions_of_bonding": 2, "is_polar": false, "nearest_neighbours_Å": {"Pa–C": 2.49, "Pa–Cl": 2.84}, "neighbours": {"Pa": "3 C at 2.49 Å and 3 Cl at 2.84 Å [PaC₃Cl₃ octahedron, angles 79 to 94°]", "C": "6 Pa at 2.49 Å", "Cl": "3 Pa at 2.84 Å"}, "shortest_distances_of_other_pairs_Å": {"Pa–Pa": 3.42}, "lowest_mixture_of_other_formulas": [{"formula": "PaCl3", "space_group": "P6_3/m", "share_of_atoms": 0.533, "formation_energy_eV_per_atom": -2.192, "structure_is_by_analogy": true}, {"formula": "PaC", "space_group": "Fm-3m", "share_of_atoms": 0.4, "formation_energy_eV_per_atom": -0.58, "structure_is_from": "the Materials Project"}, {"formula": "Pa", "share_of_atoms": 0.067}], "energy_above_that_mixture_meV_per_atom": -62}, "notes_on_the_results": {"notes": ["DFT reaches this structure both by itself and after a learned potential has taken the relaxation's first steps. No distortion of lower symmetry was looked for, except any that an order of spins or orbitals brings, so the crystal may be unstable against one.", "Through its 3 C and 3 Cl, Pa shares edges with 9 Pa, and corners with 3 Pa (Pa–C–Pa 180°).", "The strongest bonds, judged by their lengths, form layers, and the shortest contact between those is Cl–Cl at 3.60 Å.", "The formation energy is relative to tetragonal Pa, graphite and Cl₂ molecules.", "No lower state came from starting with parallel or opposed spins."]}, "run_times": {"relaxation_and_ground_state": ["The learned potential PET-MAD, first guess at the structure, which DFT may not use (5 atoms): 16 s on 4 vCPUs (AMD EPYC).", "r²SCAN+rVV10 single point, 7 runs (5 atoms): from 7 s (512 k-points, light settings) to 17 s (512 k-points, spin-polarised, light settings) on 4 vCPUs (AMD EPYC), summing to 82 s.", "r²SCAN+rVV10 single point, 4 runs (10 atoms, 256 k-points, spin-polarised, light settings): 6 to 13 s each on 16 vCPUs (AMD EPYC), summing to 39 s.", "r²SCAN+rVV10 relaxation, 4 runs (5 atoms): from 7 s (169 k-points, 2 steps) to 19 s (128 k-points, 6 steps) on 4 vCPUs, summing to 57 s.", "r²SCAN+rVV10 relaxation (5 atoms, 1,024 k-points, 6 steps): 9 s on 16 vCPUs (AMD EPYC).", "r²SCAN+rVV10 single point with band energies (5 atoms, 512 k-points, bands at 267 k-points): 7 s on 16 vCPUs (AMD EPYC).", "r²SCAN+rVV10 single point with density of states (5 atoms, 169 k-points, 1,352-point k-mesh for the density of states): 14 s on 4 vCPUs (AMD EPYC).", "r²SCAN+rVV10+SOC single point with density of states (5 atoms, 169 k-points, 1,352-point k-mesh for the density of states): 8 s on 16 vCPUs (AMD EPYC).", "Together these used 28 vCPU-minutes."]}}